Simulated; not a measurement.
{"formula": "BaAg2SnTe3Se", "space_group": "P1", "property": "effective masses", "method": {"name": "r²SCAN+rVV10 without spin–orbit coupling or phonons, as the bare bands' conductivity masses, averaged over each edge's carriers at 300 K", "program": "The DFT code and BoltzTraP2 26.3.1"}, "notes": ["A carrier's mass is the harmonic mean over directions.", "The distance to the next band is the least at one k-point, among the states within 0.1 eV of the edge.", "Spin–orbit coupling on its heavy atoms can change the masses markedly.", "Coordinates of k are in the reciprocal axes of the conventional cell.", "The remaining notes are on the crystal's structure and ground state.", "r²SCAN+rVV10 puts Cu's and Ag's filled d levels too high, so such a compound's gap is typically 0.6 to 1.1 eV too narrow, and can close."], "caution": "Some of these results are doubtful; see the notes after them.", "structure": {"cell": {"a": 6.913, "b": 6.9, "c": 6.987, "alpha": 109.08, "beta": 115.9, "gamma": 102.51}, "sites": [["Ag", "1a", 0, 0, 0], ["Ag", "1a", 0.3768, 0.4158, 0.1493], ["Ba", "1a", 0.1834, 0.7509, 0.5073], ["Sn", "1a", 0.7131, 0.2148, 0.5096], ["Te", "1a", 0.1007, 0.5967, 0.916], ["Te", "1a", 0.3176, 0.267, 0.4892], ["Te", "1a", 0.6687, 0.2114, 0.0964], ["Se", "1a", 0.7298, 0.8581, 0.5378]], "relaxed_in": "r²SCAN+rVV10", "starting_structure": "a calculated one from the Open Quantum Materials Database"}, "values": {"electron_mass_mₑ": 0.35, "electron_masses_by_direction_mₑ": {"at 16° from c": 0.25, "at 17° from [1−10]": 0.39, "at 11° from [111]": 0.49}, "electron_density_of_states_mass_mₑ": 0.35, "effective_density_of_conduction_states_at_300_K_per_cm3": 5.1e+18, "conduction_bottom_at": "zone-boundary point k = (0.5, 0.5, −0.5)", "distance_to_the_next_conduction_band_eV": 1.75, "hole_mass_mₑ": 0.46, "hole_masses_by_direction_mₑ": {"at 11° from [011]": 0.26, "at 16° from the normal to the bc plane": 0.62, "at 15° from [1−11]": 1.1}, "hole_density_of_states_mass_mₑ": 0.54, "effective_density_of_valence_states_at_300_K_per_cm3": 9.9e+18, "valence_top_at": "zone-boundary point k = (0.5, 0.5, −0.5)", "distance_to_the_next_valence_band_eV": 0.93}, "ground_state": {"method": "r²SCAN+rVV10", "program": "dft", "energy_above_hull_meV_per_atom": 40, "magnetic_order": "none"}, "notes_on_the_results": {"notes": ["The gap of these bands, 0.23 eV, is well under HSE06's with spin–orbit coupling, 0.68, so a light band's mass is probably too light.", "The remaining notes are on the crystal's structure and ground state.", "The crystal's relaxation moved far from the starting structure."], "on_the_method": {"known_error": "These bands' gap is far from HSE06's, which our tests don't cover, and a light band's mass can then be off by a factor of two or more."}}, "run_times": {"this_property": ["r²SCAN+rVV10 single point with band energies, 5 runs (8 atoms, 120 k-points): from 24 s (bands at 112 k-points) to 29 s (bands at 291 k-points) on 16 vCPUs (AMD EPYC), summing to 2.2 min.", "BoltzTraP2, band interpolation and Boltzmann transport (8 atoms, 2 bands, 646 irreducible k-points): 6 s on 4 vCPUs (Intel Xeon).", "Together these used 35 vCPU-minutes."]}}